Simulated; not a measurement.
{"formula": "Ca3CoMnO6", "space_group": "C2/c", "property": "Bader charges", "method": {"name": "r²SCAN+U (U = 2.3 eV on Co and 1.7 eV on Mn), with Bader's analysis of the density", "program": "our DFT code", "known_error": "In our tests on over 100 crystals, our DFT code's and VASP's mean charges of an element differed by 0.01 e in the median, and by about 0.3 e at most, in perchlorates, where our DFT code's match a calculation with all the electrons."}, "notes": ["A Bader charge is not an oxidation state: in a salt it's usually smaller, and in an alloy it also counts how the atoms share the space.", "Our own script averages the atoms' charges, and gives any maximum of the density on a bond between two like atoms of a non-metal or metalloid to those atoms.", "The remaining notes are on the crystal's structure and ground state.", "In our tests on oxides, the gap in r²SCAN with a U missed measured ones by 0.5 eV on average, and was about as often too wide as too narrow.", "r²SCAN+U can choose the wrong magnetic order, or give one to a crystal that really has none.", "With a U, an order of the d orbitals can distort a crystal far more than it really does."], "structure": {"cell": {"a": 8.809, "b": 9.118, "c": 6.32, "beta": 92.64}, "sites": [["Ca", "4e", 0, 0.1107, 0.25], ["Ca", "8f", 0.1829, 0.43, 0.3877], ["Co", "4e", 0, 0.7454, 0.25], ["Mn", "4c", 0.25, 0.25, 0], ["O", "8f", 0.0644, 0.3508, 0.0434], ["O", "8f", 0.1309, 0.0844, 0.9156], ["O", "8f", 0.2333, 0.3142, 0.7137]], "relaxed_in": "r²SCAN+U (U = 2.3 eV on Co and 1.7 eV on Mn)", "starting_structure": "a measured one from the Crystallography Open Database"}, "values": {"mean_charges_e": {"Ca": 1.58, "Co": 1.29, "Mn": 1.94, "O": -1.33}, "mean_basin_volumes_Å3": {"Ca": 11.3, "Co": 10.5, "Mn": 6.4, "O": 12.7}}, "ground_state": {"method": "r²SCAN+U", "program": "our DFT code", "energy_above_hull_meV_per_atom": 0, "magnetic_order": "ferrimagnetic"}, "notes_on_the_results": {"notes": ["The remaining notes are on the crystal's structure and ground state.", "The crystal's relaxation began in space group R-3c with 22 atoms in the primitive cell, and didn't keep that symmetry."]}, "run_times": {"this_property": ["Our DFT code, r²SCAN+U single point with Bader charges (22 atoms, 144 k-points, spin-polarised): 66 s on 16 vCPUs (Intel Xeon)."]}}